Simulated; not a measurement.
{"formula": "SbS8Cl3", "space_group": "P-1", "property": "band gap", "method": {"name": "HSE06, without phonons or spin–orbit coupling, but for the values that name the coupling", "program": "dft", "known_error": ""}, "notes": ["HSE06's band edges were sought on its k-mesh, at points where the ground state's bands lie at or near their edges, and where its own levels pointed to a narrower gap. So a place that symmetry doesn't fix is usually taken from those bands, and is only rough.", "The change that spin–orbit coupling makes to the gap is from HSE06 made self-consistent with it.", "Coordinates of k are in the reciprocal axes of the conventional cell."], "structure": {"cell": {"a": 8.052, "b": 8.544, "c": 10.568, "alpha": 93.63, "beta": 107.73, "gamma": 111.98}, "sites": [["Sb", "2i", 0.1892, 0.4234, 0.1551], ["S", "2i", 0.0641, 0.2632, 0.5079], ["S", "2i", 0.1186, 0.1788, 0.861], ["S", "2i", 0.1625, 0.9903, 0.1813], ["S", "2i", 0.1612, 0.7365, 0.6489], ["S", "2i", 0.2898, 0.2997, 0.4425], ["S", "2i", 0.2958, 0.0669, 0.3877], ["S", "2i", 0.2894, 0.0461, 0.9099], ["S", "2i", 0.3483, 0.9877, 0.7419], ["Cl", "2i", 0.2293, 0.6153, 0.9961], ["Cl", "2i", 0.2434, 0.6505, 0.3278], ["Cl", "2i", 0.4871, 0.5416, 0.7901]], "relaxed_in": "r²SCAN+rVV10", "starting_structure": "a calculated one from the Materials Project"}, "values": {"band_gap_eV": 3.51, "gap_type": "indirect", "valence_top_at": "near k = (0.13, −0.4, 0.08)", "conduction_bottom_at": "zone-boundary point k = (0.5, 0, 0)", "least_direct_gap_eV": 3.55, "least_direct_gap_at": "near k = (0.48, −0.3, 0.1)", "band_gap_with_spin_orbit_eV": 3.5, "least_direct_gap_with_spin_orbit_eV": 3.54}, "ground_state": {"method": "r²SCAN+rVV10", "program": "dft", "energy_above_hull_meV_per_atom": 0, "band_gap_eV": 2.73, "band_gap_with_spin_orbit_eV": 2.72, "magnetic_order": "none"}, "run_times": {"this_property": ["HSE06 single point with band energies (24 atoms, 18 k-points, bands at 8 k-points): 23 s on 32 vCPUs (AMD EPYC).", "HSE06 single point with band energies (24 atoms, 8 k-points, bands at 2 k-points): 17 s on 16 vCPUs (AMD EPYC).", "HSE06+SOC single point with band energies (24 atoms, 8 k-points, bands at 2 k-points): 71 s on 32 vCPUs (AMD EPYC).", "Together these used 55 vCPU-minutes."]}}